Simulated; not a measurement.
{"formula": "CaY2O4", "space_group": "Cmcm", "property": "point defect", "of": {"defect": "La on Ca's site"}, "method": {"name": "HSE06 supercell at one k-point, with the atoms held where r²SCAN left them after a search in PBEsol, and corrected for its size", "program": "VASP 6.6.1, with our DFT code for the band gap and the permittivities, and pydefect 0.10.1 for the correction"}, "notes": ["Charges from +1 to −1 were calculated, in a supercell of 70 atoms whose images lie 9.9 Å apart. There, at one mean-value k-point, away from Γ, VASP relaxed ten defect structures with PBEsol, and then, with r²SCAN, the best at each charge that the defect held. A relaxation stops, often at its first step in the second functional, once it is predicted to gain under 4 meV more in the first or 8 meV in the second, and that gain is counted. One that runs out of steps may have up to 50 meV left. The size correction (after Kumagai and Oba) uses a static permittivity of 17 to 45 by axis.", "Only the nearest neighbours are listed, so longer bonds may be left out.", "The remaining notes are on the crystal's structure and ground state.", "The gap in r²SCAN is typically 20 to 30% too narrow, by our tests."], "caution": "Some of these results are doubtful; see the notes after them.", "structure": {"cell": {"a": 3.299, "b": 10.991, "c": 10.884}, "sites": [["Ca", "4c", 0, 0.1122, 0.25], ["Y", "8f", 0, 0.3677, 0.0745], ["O", "4a", 0, 0, 0], ["O", "4c", 0, 0.4673, 0.25], ["O", "8f", 0, 0.2673, 0.6133]], "relaxed_in": "r²SCAN", "starting_structure": "a calculated one from the Materials Project"}, "values": {"host_band_gap_eV": 4.72, "stable_charges": [1, 0], "further_charges_may_be_stable": true, "transition_levels": [{"charges": "+1/0", "above_valence_band_eV": null, "below_conduction_band_eV": null}]}, "ground_state": {"method": "r²SCAN", "program": "our DFT code", "energy_above_hull_meV_per_atom": 74, "magnetic_order": "none"}, "notes_on_the_results": {"notes": ["VASP then ran HSE06 on two of the defect's structures and on the perfect cell, with the atoms held. Those are the states that were stable in r²SCAN or might become so, with any other spin that lay lowest in PBEsol but that neither of the two could hold, and the hybrid hasn't tested any other charge. The valence-band top is the perfect cell's highest level, moved by r²SCAN's step from its k-point to the true top, and the gap of 4.7 eV is HSE06's by our DFT code.", "As the Fermi level rises through the gap, the defect's charge goes from +1 to 0. (+1/0) isn't settled: at a charge of 0, the search for a trapped electron found only one that has at most a quarter of its orbital on any one atom, and whose depth this method can't give. It isn't known whether the defect can turn negative.", "Counting from the valence-band top, the study from r²SCAN's energies, in the same gap, has (+1/0) not settled.", "At a charge of +1, it has 6 O at 2.35 to 2.55 Å, where Ca had 6 O at 2.29 to 2.59 Å.", "In HSE06 some of the charge is in a band at a charge of 0, so that state is left out.", "Where La has a partly filled d or f shell, its levels are less sure, since its structures and spins come from semilocal functionals, and a hybrid too can misplace such a shell. At a charge of −1 the extra electrons spread widely from each of the search's usual starting structures that settled in PBEsol, whose conduction band lies too low. So four distorted starting structures were relaxed again at a k-point where that band lies 0.67 eV higher. None gave a settled structure with those electrons localised in the gap. A DX centre isn't ruled out.", "These further numbers aren't settled. A state at a charge of 0 isn't counted, since some of the charge is in a band. If it is counted, then by HSE06's own states, at +1 and 0, (+1/0) lies 0.04 eV inside the conduction band. The energy of an electron in a wide orbital depends on the cell. At its one k-point, the perfect crystal's lowest empty level lies 0.35 eV above the conduction-band bottom, and the electron gains up to 0.13 eV by exchange with itself.", "HSE06 often makes so wide a gap too narrow, by a few tenths of an eV or, in the widest, by over 2 eV, so levels may lie further from one edge or both than is given, and one just inside the true gap may be missed.", "The remaining notes are on the crystal's structure and ground state.", "Another structure of this formula, one from the Materials Project in space group Fd-3m, lies 17 meV per atom below the crystal."], "on_the_method": {"known_error": "Twenty donors' levels were 0.13 eV from measured ones on average, but the eight deeper than 0.1 eV were 0.3 off and the worst 1.2."}}, "run_times": {"this_property": ["Our DFT code, r²SCAN single point (14 atoms, 81 k-points): 7 s on 4 vCPUs (AMD EPYC).", "Our DFT code, HSE06 single point (14 atoms, 24 k-points): 10 s on 16 vCPUs (AMD EPYC).", "Our DFT code, r²SCAN single point with band energies (14 atoms, 96 k-points, bands at 4 k-points): 7 s on 4 vCPUs (AMD EPYC).", "Our DFT code, r²SCAN DFPT Γ-point phonons, permittivity and Born charges with their ground state (14 atoms, 81 k-points, further k-points of its own for the field's response): 35 s on 16 vCPUs (AMD EPYC).", "pydefect, finite-size charge corrections, 15 runs: 2 to 3 s each on 4 vCPUs (AMD EPYC), summing to 33 s.", "Its runs, timed or not, include those on the perfect crystal, and the semilocal search for the defect's structures."]}}